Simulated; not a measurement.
{"formula": "Mg2Ni6B", "space_group": "Fm-3m", "property": "orbital make-up of the electronic states", "method": {"name": "r²SCAN, with Löwdin's projections of the states", "program": "our DFT code", "known_error": "In our tests on 61 crystals, our DFT code and VASP agreed within 0.05 eV on a centre and 1 point on a share nine times in ten, but another choice of orbitals often changes a share by 10 to 60% of itself, and typically moves a centre by 0.1 eV, or by 0.3 for an early metal's d and 0.7 for a metal's p."}, "notes": ["Our DFT code projects the states on free atoms' orbitals, made orthogonal by Löwdin's method, and our own script averages over energy, so counts and shares are approximate.", "A shell's centre is the mean energy of the middle 80% of its filled states, over all its element's atoms, and its marks are the means around their 10% and 90% points. Its count includes its share of the bonds, so a formally empty shell has one too.", "Energies are from the Fermi level, and states are counted down to −12 eV, or −17 for B 2p. A shell may have gaps between its marks, so its centre is a mean and needn't be a level. Weight in a distant band can pull a mark far out, and the centre too.", "Densities of states are of both spins, and are converged to about 5%, except beside narrow peaks and in dips. Those at the Fermi level are averaged over about 0.1 eV, so beside a steep edge they take in its tail.", "The rest of the states lies in shells that aren't named, such as most elements' outer s, or in no orbital, as between the atoms. Most metals' empty p shells aren't projected on, so their neighbours' counts and shares take in part of that weight."], "caution": "The crystal's structure or ground state is in some doubt; see the notes after the results.", "structure": {"cell": {"a": 7.384}, "sites": [["Mg", "8c", 0.25, 0.25, 0.25], ["Ni", "24e", 0.2618, 0, 0], ["B", "4a", 0, 0, 0]], "relaxed_in": "r²SCAN", "starting_structure": "a calculated one from the Alexandria database"}, "values": {"filled_shells": {"Ni 3d": {"electrons_per_atom": 8.9, "centre_eV": -1.73, "lower_mark_eV": -3.4, "upper_mark_eV": -0.5}, "B 2p": {"electrons_per_atom": 2.9, "centre_eV": -4.48, "lower_mark_eV": -6.3, "upper_mark_eV": -1.6}}, "states_at_the_fermi_level_per_eV_per_atom": 0.78, "mean_states_per_eV_per_atom_in_ranges_from_the_fermi_level": {"−1.5 to 0 eV": 1.96, "−0.3 to 0 eV": 1.3, "0 to 0.3 eV": 0.33, "0 to 1.5 eV": 0.31}, "shares_at_the_fermi_level_percent": {"Ni 3d": 91, "B 2p": 2, "the rest": 7}, "states_at_the_fermi_level_per_eV_per_atom_of_its_element": {"Ni 3d": 1.07, "B 2p": 0.11}}, "ground_state": {"method": "r²SCAN", "program": "our DFT code", "energy_above_hull_meV_per_atom": 8, "magnetic_order": "ferromagnetic", "kind_of_order_is_decided_in_this_method": false}, "notes_on_the_results": {"notes": ["Within 1.5 eV of the Fermi level the density of states, per eV and atom and averaged over about 0.1 eV, is highest (3.38) at −0.90 eV. It stays above half of that from −1.43 to −0.68 eV. Within 1.5 eV of the Fermi level it is lowest (0.11) at +0.40 eV.", "The remaining notes are on the crystal's structure and ground state.", "The magnetic order is undecided, since the lowest states are too close to rank with confidence. DFT often gives a metal weak moments that the real one lacks, so this one's may not be real."]}, "run_times": {"this_property": ["Our DFT code, r²SCAN single point with density of states (9 atoms, 8×8×8 k-mesh, 16×16×16 k-mesh for the density of states, spin-polarised): 18 s on 16 vCPUs (AMD EPYC)."]}}